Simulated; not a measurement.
{"formula": "Cs5GaAs2", "space_group": "R-3m", "property": "relaxed structure and formation energy", "method": {"name": "r²SCAN+rVV10", "program": "dft"}, "notes": ["The hull is built from a list of measured and predicted phases of these elements, in the same method. Most of those were relaxed by a learned potential and then loosely by DFT, which in a few left the potential's cell as it was.", "The states at the Fermi level are averaged over about 0.1 eV.", "A label such as Cs1 counts that element's sites, in the structure's order.", "The formation energy is relative to bcc Cs, α-Ga and grey As.", "Our list of phases has no other structure of this formula, so none was compared."], "caution": "Some of these results are doubtful; see the notes after them.", "structure": {"cell": {"a": 6.144, "c": 49.272}, "sites": [["Cs", "3a", 0, 0, 0], ["Cs", "6c", 0, 0, 0.1405], ["Cs", "6c", 0, 0, 0.2474], ["Ga", "3b", 0, 0, 0.5], ["As", "6c", 0, 0, 0.4542]], "relaxed_in": "r²SCAN+rVV10", "before_relaxation": {"source": "a calculated one from the Alexandria database", "space_group": "R-3m", "cell": {"a": 6.284, "c": 47.041}, "sites": [["Cs", "3a", 0, 0, 0], ["Cs", "6c", 0, 0, 0.1371], ["Cs", "6c", 0, 0, 0.2516], ["Ga", "3b", 0, 0, 0.5], ["As", "6c", 0, 0, 0.4511]]}}, "values": {"formation_energy_eV_per_atom": -0.394, "energy_above_hull_meV_per_atom": 139, "cohesive_energy_eV_per_atom": 2.02, "band_gap_eV": 0.0, "states_at_fermi_level_per_eV_per_atom": 0.36, "unenhanced_sommerfeld_coefficient_mJ_per_K2_per_mol_of_atoms": 0.84, "density_g_per_cm3": 2.73, "volume_Å3_per_atom": 67.11, "magnetic_order": "ferromagnetic", "kind_of_order_is_decided_in_this_method": true, "net_moment_μB_per_formula_unit": 0.41, "dimensions_of_bonding": 3, "is_polar": false, "nearest_neighbours_Å": {"Ga–As": 2.26, "Cs–As": 3.68, "Cs–Cs": 4.45}, "neighbours": {"Cs1": "6 Cs at 5.53 Å", "Cs2": "3 As at 3.68 Å [CsAs₃, with angles of 113°]", "Cs3": "3 As at 3.94 Å, 7 Cs (3 at 4.45, 1 at 5.26 and 3 at 5.53 Å) and 3 Ga at 5.33 Å", "Ga": "2 As at 2.26 Å (180° apart)", "As": "1 Ga at 2.26 Å and 6 Cs (3 at 3.68 and 3 at 3.94 Å)"}, "shortest_distances_of_other_pairs_Å": {"Cs–Ga": 3.77}, "lowest_mixture_of_other_formulas": [{"formula": "Cs6GaAs3", "space_group": "P2_1/m", "share_of_atoms": 0.833, "formation_energy_eV_per_atom": -0.618, "structure_is_by_analogy": true}, {"formula": "Cs", "share_of_atoms": 0.097}, {"formula": "Cs2Ga3", "space_group": "I4/mmm", "share_of_atoms": 0.069, "formation_energy_eV_per_atom": -0.25, "structure_is_by_analogy": true}], "energy_above_that_mixture_meV_per_atom": 139}, "notes_on_the_results": {"notes": ["DFT reaches this structure both by itself and after a learned potential has taken the relaxation's first steps. No distortion of lower symmetry was looked for, except any that an order of spins or orbitals brings, so the crystal may be unstable against one.", "DFT often gives a metal weak moments that the real one lacks, so this one's may not be real."], "on_the_method": {"known_error": "On compounds with a large volume per atom in our tests, it missed measured formation enthalpies by 0.06 eV per atom and volumes by 1.7% on average. Its competing phases and elements may have used any of our builds. Put on one zero, their energies agreed within 0.13 meV per atom in nine of ten, but about one magnetic run in fifty ended in another state."}}, "run_times": {"relaxation_and_ground_state": ["The learned potential PET-MAD, first guess at the structure, which DFT may not use (8 atoms): 14 s on 4 vCPUs (AMD EPYC).", "r²SCAN+rVV10 single point, 5 runs (8 atoms): from 16 s (100 k-points, light settings) to 47 s (25 k-points, spin-polarised) on 4 vCPUs (Intel Xeon), summing to 2.9 min.", "r²SCAN+rVV10 single point, 5 runs (spin-polarised, light settings): from 5 s (8 atoms, 100 k-points) to 46 s (16 atoms, 64 k-points) on 16 vCPUs, summing to 2.4 min.", "r²SCAN+rVV10 relaxation, 6 runs (8 atoms): from 13 s (169 k-points, 2 steps) to 48 s (100 k-points, spin-polarised, 5 steps) on 16 vCPUs, summing to 2.5 min.", "r²SCAN+rVV10 single point with band energies (8 atoms, 169 k-points, bands at 59 k-points, spin-polarised): 17 s on 16 vCPUs (AMD EPYC).", "Together these used 96 vCPU-minutes."]}}